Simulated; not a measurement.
{"formula": "TiPdSb", "space_group": "P-62m", "property": "relaxed structure and formation energy", "method": {"name": "r²SCAN", "program": "dft", "known_error": "On compounds other than oxides and halides in our tests, it missed measured formation enthalpies by 0.06 eV per atom and volumes by 1.6% on average. Its competing phases and elements may have used any of our builds. Put on one zero, their energies agreed within 0.13 meV per atom in nine of ten, but about one magnetic run in fifty ended in another state."}, "notes": ["A learned potential took the relaxation's first steps, and DFT finished it. No distortion of lower symmetry was looked for, except any that an order of spins or orbitals brings, so the crystal may be unstable against one.", "The values with spin–orbit coupling rest on a further run, with no atom moved and the spins started along c. All the others leave it out.", "The hull is built from a list of measured and predicted phases of these elements, in the same method. Most of those were relaxed by a learned potential and then loosely by DFT, which in a few left the potential's cell as it was.", "In our tests the cohesive energies of 22 transition metals missed by 0.4 eV per atom on average, and a compound carries its elements' errors in proportion.", "A label such as Sb1 counts that element's sites, in the structure's order.", "The formation energy is relative to ω-Ti (lower in r²SCAN than its usual form), fcc Pd (ferromagnetic in r²SCAN, unlike the real metal; the moments lower that metal by about 10 meV per Pd atom) and rhombohedral Sb.", "r²SCAN can give a metal moments that are too large, or that the real one lacks, and can choose the wrong order."], "caution": "Some of these results are doubtful; see the notes after them.", "structure": {"cell": {"a": 6.813, "c": 4.136}, "sites": [["Ti", "3f", 0.4217, 0, 0], ["Pd", "3g", 0.7485, 0, 0.5], ["Sb", "1a", 0, 0, 0], ["Sb", "2d", "1/3", "2/3", 0.5]], "relaxed_in": "r²SCAN", "before_relaxation": {"source": "a guess, made by putting other elements into a known structure and scaling its cell", "space_group": "P-62m", "cell": {"a": 6.881, "c": 3.992}, "sites": [["Ti", "3f", 0.4059, 0, 0], ["Pd", "3g", 0.7378, 0, 0.5], ["Sb", "1a", 0, 0, 0], ["Sb", "2d", "1/3", "2/3", 0.5]]}}, "values": {"formation_energy_eV_per_atom": -0.58, "energy_above_hull_meV_per_atom": 65, "cohesive_energy_eV_per_atom": 4.36, "band_gap_eV": 0.0, "states_at_fermi_level_per_eV_per_atom": 0.12, "unenhanced_sommerfeld_coefficient_mJ_per_K2_per_mol_of_atoms": 0.29, "density_g_per_cm3": 8.27, "volume_Å3_per_atom": 18.48, "magnetic_order": "antiferromagnetic", "kind_of_order_is_decided_in_this_method": true, "net_moment_μB_per_formula_unit": 0.0, "formation_energy_with_spin_orbit_eV_per_atom": -0.575, "band_gap_with_spin_orbit_eV": 0.0, "states_at_fermi_level_with_spin_orbit_per_eV_per_atom": 0.12, "dimensions_of_bonding": 3, "is_polar": false, "nearest_neighbours_Å": {"Pd–Sb": 2.6, "Ti–Sb": 2.87}, "neighbours": {"Ti": "5 Sb (1 at 2.87 and 4 at 2.90 Å), 6 Pd (2 at 3.04 and 4 at 3.25 Å) and 4 Ti at 3.53 Å", "Pd": "4 Sb (2 at 2.60 and 2 at 2.69 Å), 2 Pd at 2.97 Å and 6 Ti (2 at 3.04 and 4 at 3.25 Å)", "Sb1": "6 Pd at 2.69 Å and 3 Ti at 2.87 Å", "Sb2": "3 Pd at 2.60 Å and 6 Ti at 2.90 Å"}, "shortest_distances_of_other_pairs_Å": {"Sb–Sb": 3.93}, "lowest_mixture_of_other_formulas": [{"formula": "Ti3Pd4Sb4", "space_group": "I-42m", "share_of_atoms": 0.778, "formation_energy_eV_per_atom": -0.656, "structure_is_from": "OQMD"}, {"formula": "Ti10PdSb5", "space_group": "I422", "share_of_atoms": 0.162, "formation_energy_eV_per_atom": -0.586, "structure_is_by_analogy": true}, {"formula": "TiPd2", "space_group": "Immm", "share_of_atoms": 0.061, "formation_energy_eV_per_atom": -0.649, "structure_is_from": "the Materials Project"}], "energy_above_that_mixture_meV_per_atom": 65}, "notes_on_the_results": {"notes": ["The states at the Fermi level are averaged over about 0.1 eV. Its bands overlap so little that this average may be what gives it most of them, so they and the Sommerfeld coefficient are only rough.", "Another structure of this formula, one built by analogy with a form of ZrPdSb, in space group Pnma, lies 10 meV per atom above the crystal.", "It has no gap, as the valence and conduction bands overlap, by at least 0.19 eV.", "With spin–orbit coupling it has no gap, as the valence and conduction bands overlap by at least 0.19 eV. Without it there is none, as they overlap by at least 0.19 eV. The two overlaps come from different k-points, so a change in them needn't all be the coupling's.", "Its bands, in r²SCAN, touch or overlap only slightly, and that functional can close a real gap."]}, "run_times": {"relaxation_and_ground_state": ["The learned potential PET-MAD, first guess at the structure, which DFT may not use (9 atoms): 9 s on 4 vCPUs (Intel Xeon).", "r²SCAN single point, 9 runs: from 12 s (9 atoms, 225 k-points, light settings) to 68 s (9 atoms, 768 k-points, spin-polarised) on 4 vCPUs (AMD EPYC), summing to 3.9 min.", "r²SCAN single point, 7 runs (18 atoms, spin-polarised): from 22 s (162 k-points, light settings) to 39 s (384 k-points) on 16 vCPUs (AMD EPYC), summing to 3.4 min.", "r²SCAN relaxation, 3 runs (spin-polarised): from 12 s (9 atoms, 324 k-points, 2 steps) to 30 s (18 atoms, 180 k-points, 4 steps) on 16 vCPUs (AMD EPYC), summing to 61 s.", "r²SCAN single point with band energies, 3 runs (18 atoms, 384 k-points, spin-polarised): from 44 s (bands at 18 k-points) to 2.1 min (bands at 210 k-points) on 16 vCPUs (AMD EPYC), summing to 4.0 min.", "r²SCAN single point with density of states (18 atoms, 100 k-points, 800-point k-mesh for the density of states, spin-polarised): 29 s on 16 vCPUs (AMD EPYC).", "r²SCAN+SOC single point with density of states (18 atoms, 100 k-points, 800-point k-mesh for the density of states): 81 s on 16 vCPUs (AMD EPYC).", "r²SCAN+SOC single point with band energies (18 atoms, 100 k-points, bands at 11 k-points): 43 s on 16 vCPUs (AMD EPYC).", "Together these used 3.2 vCPU-hours."]}}